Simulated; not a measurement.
{"formula": "Na4Y3BiO8", "space_group": "R-3m", "property": "orbital make-up of the electronic states", "method": {"name": "r²SCAN, with Löwdin's projections of the states", "program": "our DFT code", "known_error": "In our tests on 61 crystals, our DFT code and VASP agreed within 0.05 eV on a centre and 1 point on a share nine times in ten, but another choice of orbitals often changes a share by 10 to 60% of itself, and typically moves a centre by 0.1 eV, or by 0.3 for an early metal's d and 0.7 for a metal's p."}, "notes": ["Our DFT code projects the states on free atoms' orbitals, made orthogonal by Löwdin's method, and our own script averages over energy, so counts and shares are approximate.", "A shell's centre is the mean energy of the middle 80% of its filled states, over all its element's atoms, and its marks are the means around their 10% and 90% points. Its count includes its share of the bonds, so a formally empty shell has one too.", "What a shell has below the lowest energy that is counted, as in the 2s bands of N, O and F, is left out, so its count can be short.", "Energies are from the valence-band top, and states are counted down to −12 eV, or −17 for Bi 6s. A shell may have gaps between its marks, so its centre is a mean and needn't be a level. Weight in a distant band can pull a mark far out, and the centre too.", "The shares of the highest filled and the lowest empty state are means over any states that are degenerate with them. Those within 0.3 eV can differ, since a flatter band nearby can outweigh that state.", "The rest of the states lies in shells that aren't named, such as most elements' outer s, or in no orbital, as between the atoms. Most metals' empty p shells aren't projected on, so their neighbours' counts and shares take in part of that weight.", "The d shell of Y is wide enough to take in part of the neighbours' states, so its weight in the filled states can be too high.", "These states are calculated without spin–orbit coupling, which would split Bi 6p.", "The remaining notes are on the crystal's structure and ground state.", "With spin–orbit coupling a gap in r²SCAN is usually too narrow, so it needn't be nearer the real one than the gap without."], "structure": {"cell": {"a": 6.864, "c": 16.566}, "sites": [["Na", "3a", 0, 0, 0], ["Na", "9e", 0.5, 0, 0], ["Y", "9d", 0.5, 0, 0.5], ["Bi", "3b", 0, 0, 0.5], ["O", "6c", 0, 0, 0.2371], ["O", "18h", 0.1608, 0.8392, 0.0937]], "relaxed_in": "r²SCAN", "starting_structure": "a calculated one from the Alexandria database"}, "values": {"filled_shells": {"Y 4d": {"electrons_per_atom": 1.3, "centre_eV": -3.02, "lower_mark_eV": -4.2, "upper_mark_eV": -1.9}, "Bi 6s": {"electrons_per_atom": 1.7, "centre_eV": -8.22, "lower_mark_eV": -9.8, "upper_mark_eV": -0.2}, "Bi 6p": {"electrons_per_atom": 1.4, "centre_eV": -4.06, "lower_mark_eV": -4.5, "upper_mark_eV": -3.2}, "O 2p": {"electrons_per_atom": 5.1, "centre_eV": -2.44, "lower_mark_eV": -3.8, "upper_mark_eV": -1.5}}, "shares_within_0.3_eV_of_the_valence_band_top_percent": {"O 2p": 72, "Bi 6s": 19, "Y 4d": 5, "the rest": 3}, "shares_within_0.3_eV_of_the_conduction_band_bottom_percent": {"Bi 6p": 50, "O 2p": 22, "Y 4d": 7, "the rest": 21}, "shares_of_the_highest_filled_state_percent": {"O 2p": 74, "Bi 6s": 20, "Y 4d": 5, "the rest": 2}, "shares_of_the_lowest_empty_state_percent": {"Bi 6p": 51, "O 2p": 24, "the rest": 25}}, "ground_state": {"method": "r²SCAN", "program": "our DFT code", "energy_above_hull_meV_per_atom": 29, "magnetic_order": "none"}, "notes_on_the_results": {"notes": ["The remaining notes are on the crystal's structure and ground state.", "Without spin–orbit coupling, a wide gap in r²SCAN of an oxide of Bi is typically within about 10% of the measured edge of absorption."]}, "run_times": {"this_property": ["Our DFT code, r²SCAN single point with density of states (16 atoms, 5×5×5 k-mesh, 10×10×10 k-mesh for the density of states): 21 s on 16 vCPUs (Intel Xeon)."]}}